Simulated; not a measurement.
{"formula": "Fr2SbCl5", "space_group": "I4mm", "property": "spin–orbit splittings at the band edges", "method": {"name": "r²SCAN with spin–orbit coupling", "program": "dft", "known_error": "In our tests on 11 semiconductors with no atom heavier than tellurium, r²SCAN's split-off energies were typically 5% under the measured ones (in Carrier and Wei, arXiv:cond-mat/0403409), while its gaps are usually too narrow, and its spin splittings have had only one test against measurement (Sakano et al., arXiv:1205.3005)."}, "notes": ["The bands, and so the gap, were made self-consistent with spin–orbit coupling, with no atom moved.", "Coordinates of k are in the reciprocal axes of the conventional cell.", "The remaining notes are on the crystal's structure and ground state.", "Nearly all the compounds of Fr from which the hull is built are copies of like elements' compounds, so a missing competing phase is likelier than usual.", "The gap of a halide in r²SCAN+rVV10 is typically 25 to 35% too narrow, by our tests."], "structure": {"cell": {"a": 7.753, "c": 9.483}, "sites": [["Fr", "4b", 0, 0.5, 0], ["Sb", "2a", 0, 0, 0.2369], ["Cl", "2a", 0, 0, 0.4884], ["Cl", "8c", 0.2391, 0.2391, 0.2517]], "relaxed_in": "r²SCAN+rVV10", "starting_structure": "a guess, made by putting other elements into another crystal's structure, with its cell estimated from like compounds, by learned potentials and a fit to DFT's volumes"}, "values": {"r²SCAN_gap_without_the_coupling_eV": 3.36, "r²SCAN_gap_with_the_coupling_eV": 3.31, "valence_top_at": "zone-boundary point k = (0.5, 0.5, 0.5)", "conduction_bottom_at": "Γ", "valence_spin_splitting_meV": 0, "conduction_spin_splitting_meV": 0, "conduction_spin_splitting_coefficient_α_eV_Å": "under 0.05"}, "ground_state": {"method": "r²SCAN+rVV10", "program": "dft", "energy_above_hull_meV_per_atom": 21, "magnetic_order": "none"}, "notes_on_the_results": {"notes": ["Without the coupling, neither edge is a threefold level that lies clear of the other bands, so no split-off energy is given.", "Spins at the valence edge: the band's two branches lie within 1 meV of each other. The edge is a valley away from the k-points at which time reversal makes them meet, so it has no linear coefficient.", "Spins at the conduction edge: the band's two branches lie within 1 meV of each other. Near Γ they have no splitting that is linear in k, or one with a coefficient under 0.05 eV Å. The fit gives about 0.022, which is too small to be resolved here."]}, "run_times": {"this_property": ["r²SCAN single point, 2 runs (8 atoms): 12 s (45 k-points) and 20 s (5×5×5 k-mesh) on 4 vCPUs (Intel Xeon).", "r²SCAN single point with band energies, 2 runs (8 atoms, 45 k-points): 35 s (bands at 30 k-points) and 37 s (bands at 38 k-points) on 4 vCPUs (Intel Xeon).", "r²SCAN+SOC single point with band energies (8 atoms, 45 k-points, with a search for the band edges over many further k-points): 2.4 min on 16 vCPUs (Intel Xeon).", "Together these used 45 vCPU-minutes."]}}